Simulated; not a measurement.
{"formula": "Rb2K3InBr6", "space_group": "C2/m", "property": "orbital make-up of the electronic states", "method": {"name": "r²SCAN+rVV10, with Löwdin's projections of the states", "program": "our DFT code", "known_error": "In our tests on 61 crystals, our DFT code and VASP agreed within 0.05 eV on a centre and 1 point on a share nine times in ten, but another choice of orbitals often changes a share by 10 to 60% of itself, and typically moves a centre by 0.1 eV, or by 0.3 for an early metal's d and 0.7 for a metal's p."}, "notes": ["Our DFT code projects the states on free atoms' orbitals, made orthogonal by Löwdin's method, and our own script averages over energy, so counts and shares are approximate.", "A shell's centre is the mean energy of the middle 80% of its filled states, over all its element's atoms, and its marks are the means around their 10% and 90% points. Its count includes its share of the bonds, so a formally empty shell has one too.", "Energies are from the valence-band top, and states are counted down to −17 eV. A shell may have gaps between its marks, so its centre is a mean and needn't be a level. Weight in a distant band can pull a mark far out, and the centre too.", "The shares of the highest filled and the lowest empty state are means over any states that are degenerate with them. Those within 0.3 eV can differ, since a flatter band nearby can outweigh that state.", "The rest of the states lies in shells that aren't named, such as most elements' outer s, or in no orbital, as between the atoms. Most metals' empty p shells aren't projected on, so their neighbours' counts and shares take in part of that weight.", "These states are calculated without spin–orbit coupling, which would split Br 4p, In 5p and Rb 4p.", "The remaining notes are on the crystal's structure and ground state.", "The gap of a halide in r²SCAN+rVV10 is typically 25 to 35% too narrow, by our tests."], "values": {"filled_shells": {"Rb 4p": {"electrons_per_atom": 6.0, "centre_eV": -9.94, "lower_mark_eV": -10.0, "upper_mark_eV": -9.9}, "K 3p": {"electrons_per_atom": 6.0, "centre_eV": -12.66, "lower_mark_eV": -12.8, "upper_mark_eV": -12.6}, "In 5s": {"electrons_per_atom": 1.9, "centre_eV": -2.17, "lower_mark_eV": -3.8, "upper_mark_eV": -0.1}, "In 5p": {"electrons_per_atom": 0.8, "centre_eV": null, "lower_mark_eV": null, "upper_mark_eV": -1.8}, "Br 4p": {"electrons_per_atom": 5.7, "centre_eV": -1.76, "lower_mark_eV": -2.3, "upper_mark_eV": -1.4}}, "shares_within_0.3_eV_of_the_valence_band_top_percent": {"Br 4p": 54, "In 5s": 42, "the rest": 4}, "shares_within_0.3_eV_of_the_conduction_band_bottom_percent": {"In 5p": 66, "Br 4p": 7, "the rest": 26}, "shares_of_the_highest_filled_state_percent": {"Br 4p": 58, "In 5s": 40, "the rest": 3}, "shares_of_the_lowest_empty_state_percent": {"In 5p": 60, "Br 4p": 5, "the rest": 36}}, "structure": {"cell": {"a": 20.531, "b": 4.69, "c": 9.425, "beta": 103.85}, "sites": [["Rb", "4i", 0.3347, 0, 0.1701], ["K", "2a", 0, 0, 0], ["K", "4i", 0.3333, 0, 0.6667], ["In", "2c", 0, 0, 0.5], ["Br", "4i", 0.164, 0, 0.0897], ["Br", "4i", 0.1671, 0, 0.5729], ["Br", "4i", 0.4964, 0, 0.7506]], "relaxed_in": "r²SCAN+rVV10", "starting_structure": "a calculated one from the Alexandria database"}, "ground_state": {"method": "r²SCAN+rVV10", "program": "our DFT code", "energy_above_hull_meV_per_atom": 21, "magnetic_order": "none"}, "notes_on_the_results": {"notes": ["Part of In 5p lies far down, among the s bands, which pull its lower mark down to −14.0 eV, and can pull its centre too, which comes out at −3.58 eV, so neither is given as a value.", "The highest energy at which Rb 4p holds most of the states is −9.85 eV, and the next band begins 6.00 eV above that. The highest energy at which K 3p holds most of the states is −12.50 eV, and the next band begins 2.50 eV above that."]}, "run_times": {"this_property": ["Our DFT code, r²SCAN+rVV10 single point with density of states (12 atoms, 108 k-points, 864-point k-mesh for the density of states): 30 s on 16 vCPUs (AMD EPYC)."]}}